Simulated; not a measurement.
{"formula": "Cs2UO2Cl4", "space_group": "C2/m", "property": "lattice thermal conductivity", "of": {"temperature_K": 600}, "method": {"name": "the phonons' Boltzmann equation with three-phonon, four-phonon and isotope scattering, and wave-like tunnelling between branches, on forces from r²SCAN+rVV10", "program": "The DFT code, phono3py 4.13 and FourPhonon 1.3, with our own scripts for the force constants", "known_error": "In our tests near 300 K, some in PBEsol, crystals that were too anharmonic for this method or had imaginary modes came out at 0.3 to 4 times the measured value."}, "notes": ["Wavevectors q are in the reciprocal axes of the conventional cell.", "The vibrations are calculated without spin–orbit coupling, which can shift them with such heavy atoms.", "The remaining notes are on the crystal's structure and ground state.", "Where empty 5f levels set the gap, that in r²SCAN+rVV10 can be far narrower than a hybrid functional's, and we haven't tested it against measurement.", "With spin–orbit coupling a gap in r²SCAN+rVV10 is usually too narrow, so it needn't be nearer the real one than the gap without."], "caution": "Some of these results are doubtful; see the notes after them.", "structure": {"cell": {"a": 11.818, "b": 7.581, "c": 5.805, "beta": 101.41}, "sites": [["Cs", "4i", 0.3331, 0, 0.6756], ["U", "2a", 0, 0, 0], ["O", "4i", 0.1206, 0, 0.2394], ["Cl", "8j", 0.1009, 0.2543, 0.7945]], "relaxed_in": "r²SCAN+rVV10", "starting_structure": "a measured one from the Crystallography Open Database"}, "values": {"conductivity_W_per_m_K": null}, "ground_state": {"method": "r²SCAN+rVV10", "program": "dft", "energy_above_hull_meV_per_atom": 0, "magnetic_order": "none"}, "notes_on_the_results": {"notes": ["The conductivity isn't settled, since at 600 K the calculated widths of its phonons are on average 20.5% of their frequencies, counting none as over 100%, and we trust this perturbation theory only up to 8%. Without four-phonon scattering, whose calculated rates are unsure once they are so high, the mean width would be 8.3%. The fitted force constants give no imaginary phonon.", "The solution itself came to 0.34 W/(m K), as a mean over directions. That and the figures below may be far off, and count as no values. In our tests, crystals that were too anharmonic mostly came out at 0.4 to 0.9 times their measured conductivities, but CuI at 4 times. The force constants were fitted to the forces in 158 randomly displaced supercells, with Born charges found by perturbation theory with r²SCAN.", "By direction, the solution came to 0.36 W/(m K) along a, 0.30 along b and 0.35 along c, and its principal values are 0.30, 0.32 and 0.41. The lowest lies along b.", "The heat capacity is 1.42 MJ/(m³ K). In displacements as large as classical thermal motion's, the cubic forces are 28% of the harmonic ones. The strongest bonds set that figure, which says little of a loosely held atom. Over all the modes, most of which carry little heat, the phonons' widths are on average 20.5% of their frequencies, and would be 8.3% without four-phonon scattering. Four-phonon collisions make 42% of the scattering of those that carry the heat.", "Half of the heat is carried by phonons below 27 cm⁻¹, and nine tenths below 248, in a spectrum that reaches 933 and whose widest gap runs from 292 to 825. Half is carried by free paths of over 2.1 nm, in modes that hold 1.4% of the heat capacity. Half is carried by phonons that are faster than 1.3 km/s, and half by those that live longer than 1.5 ps. These medians follow whichever modes still carry the heat, so more scattering can raise them.", "By frequency, in steps of 50 cm⁻¹ from zero, the shares of the heat are 74, 11, 4, 0, 2 and 9%, with 1% above 300. By branch, counted from the lowest at each wavevector, the first 6 carry 21, 24, 24, 3, 3 and 2%, and the other 21 together 23%.", "These are the 8 modes with the largest shares of the heat on this mesh of 1,170 wavevectors, each with its number of equivalent wavevectors, its frequency, speed and lifetime, and their joint share: branch 3 at q = (0, 1/9, 0), ×2, 12 cm⁻¹, 2.5 km/s, 17 ps, 3.6%; branch 3 at q = (1/5, 0, 0), ×2, 15 cm⁻¹, 2.5 km/s, 7.8 ps, 2.1%; branch 3 at q = (1/5, 1/9, 0), ×4, 19 cm⁻¹, 2.5 km/s, 5.1 ps, 2.0%; branch 3 at q = (0, 0, 1/13), ×2, 12 cm⁻¹, 2.6 km/s, 7.6 ps, 1.6%; branch 3 at q = (0, 1/9, 1/13), ×4, 16 cm⁻¹, 2.4 km/s, 3.8 ps, 1.3%; branch 3 at q = (1/5, 0, −1/13), ×2, 19 cm⁻¹, 2.7 km/s, 4.6 ps, 1.3%; branch 2 at q = (0, 0, 1/13), ×2, 7 cm⁻¹, 1.7 km/s, 14 ps, 1.2%; branch 2 at q = (0, 1/9, 0), ×2, 8 cm⁻¹, 1.6 km/s, 14 ps, 1.2%. The modes nearest Γ also stand for the longer waves that the mesh misses, so their shares, and those of the lowest frequencies, depend on the mesh. The four-phonon rates are sampled at random, so the lifetime and share of a mode that is scattered mostly that way can be far off.", "It would be 57% higher without four-phonon scattering, the same with one isotope of each element, and the same by relaxation times, which treat every collision as resisting the flow. Tunnelling between modes gives 59% of it, or 0.20 W/(m K), which is left out of the shares of the heat above. Our own correction for the longest sound waves, which phono3py's mesh samples poorly, gives 4% of the conductivity. In grains of 100 nm, whose walls scatter every phonon, it is 0.33 W/(m K), or 97% as much. That includes 0.20 W/(m K) of tunnelling, which was calculated again with the walls' scattering added to the modes' widths. Of the heat in those grains, tunnelling aside, half is carried below 28 cm⁻¹ and nine tenths below 251, and the lowest three branches carry 67%. With tunnelling, the conductivity within such a grain is 0.35 W/(m K) along a, 0.29 along b and 0.34 along c. Tunnelling isn't calculated again for the mean values without four-phonon scattering and with one isotope of each element, but is held at 0.20 W/(m K).", "By the fitted force constants, the lowest optical mode at Γ is 40 cm⁻¹, moving the atoms mostly along b, with 73% of its kinetic energy on Cs and 20% on Cl; and the lowest mode of the waves that double the cell, at q = (0, 0, 1/2), is 27 cm⁻¹, moving the atoms mostly along b, with 83% of its kinetic energy on Cs and 13% on Cl. Under 40 cm⁻¹ the fit can be off by tens of cm⁻¹, and can hide a weak instability. A mode can be low because its atoms are heavy, so these shares needn't show which atom is held most loosely.", "At 600 K its phonons are strongly damped. Heat then also shifts their frequencies, which is left out, and can change the value by a third or more. The widths and the four-phonon share may be too high, and the conductivity too low, since the crystal has stiff bonds, with phonons up to 933 cm⁻¹, and where such bonds swing, as in a molecular ion, this method can overstate four-phonon scattering.", "A separate calculation of its harmonic spectrum, by frozen waves, found no imaginary mode at its own wavevectors."]}, "run_times": {"this_property": ["Drawing of randomly displaced supercells: 1 s on 4 vCPUs (AMD EPYC).", "r²SCAN+rVV10 single point, 66 runs: from 8 s (27 atoms, 12 k-points) to 15 s (45 atoms, 6 k-points) on 16 vCPUs (AMD EPYC), summing to 12 min.", "r²SCAN+rVV10 single point, 96 runs: from 13 s (27 atoms, 4 k-points) to 28 s (36 atoms, 4 k-points) on 4 vCPUs (AMD EPYC), summing to 31 min.", "r²SCAN DFPT permittivity and Born charges with their ground state (9 atoms, 60 k-points, 72-point k-mesh for the field's response in a reduced basis, 480-point k-mesh for the sum of the electric susceptibility): 1.9 min on 16 vCPUs (AMD EPYC).", "phono3py and FourPhonon, phonon Boltzmann transport with three-phonon scattering and randomly sampled four-phonon processes, after a fit of force constants to given forces (9 atoms, 1,170 three-phonon q-points): 5.8 min on 16 vCPUs (Intel Xeon).", "Together these used 7.3 vCPU-hours."]}}